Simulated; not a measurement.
{"formula": "GdPt2AlSi", "space_group": "P4/nmm", "property": "relaxed structure and formation energy", "method": {"name": "r²SCAN", "program": "dft", "known_error": "On alloys and other crystals with few anions or none in our tests, it missed measured formation enthalpies by 0.05 eV per atom and volumes by 1.5% on average. Its competing phases and elements may have used any of our builds. Put on one zero, their energies agreed within 0.13 meV per atom in nine of ten, but about one magnetic run in fifty ended in another state."}, "notes": ["A learned potential took the relaxation's first steps, and DFT finished it. No distortion of lower symmetry was looked for, except any that an order of spins or orbitals brings, so the crystal may be unstable against one.", "The values with spin–orbit coupling rest on a further run, with no atom moved and the spins started along c. All the others leave it out.", "The hull is built from a list of measured and predicted phases of these elements, in the same method. Most of those were relaxed by a learned potential and then loosely by DFT, which in a few left the potential's cell as it was.", "In our tests the cohesive energies of 22 transition metals missed by 0.4 eV per atom on average, and a compound carries its elements' errors in proportion.", "The states at the Fermi level are averaged over about 0.1 eV.", "A label such as Pt1 counts that element's sites, in the structure's order.", "Our list of phases has no other structure of this formula, so none was compared.", "r²SCAN can choose the wrong magnetic order in a metal."], "caution": "Some of these results are doubtful; see the notes after them.", "values": {"formation_energy_eV_per_atom": -1.196, "energy_above_hull_meV_per_atom": 0, "cohesive_energy_eV_per_atom": 5.92, "band_gap_eV": 0.0, "states_at_fermi_level_per_eV_per_atom": 0.54, "unenhanced_sommerfeld_coefficient_mJ_per_K2_per_mol_of_atoms": 1.26, "density_g_per_cm3": 11.2, "volume_Å3_per_atom": 17.86, "magnetic_order": "antiferromagnetic", "kind_of_order_is_decided_in_this_method": true, "net_moment_μB_per_formula_unit": 0.0, "formation_energy_with_spin_orbit_eV_per_atom": -1.187, "band_gap_with_spin_orbit_eV": 0.0, "states_at_fermi_level_with_spin_orbit_per_eV_per_atom": 0.51, "dimensions_of_bonding": 3, "is_polar": false, "nearest_neighbours_Å": {"Pt–Si": 2.36, "Pt–Al": 2.54, "Gd–Pt": 3.17}, "neighbours": {"Gd": "8 Pt (4 at 3.17 and 4 at 3.28 Å), 4 Si at 3.19 Å and 4 Al at 3.33 Å", "Pt1": "4 Si at 2.47 Å, 4 Pt at 2.95 Å and 4 Gd at 3.28 Å", "Pt2": "1 Si at 2.36 Å, 4 Al at 2.54 Å and 4 Gd at 3.17 Å", "Al": "4 Pt at 2.54 Å, 4 Al at 2.95 Å and 4 Gd at 3.33 Å [distorted cuboctahedron]", "Si": "5 Pt (1 at 2.36 and 4 at 2.47 Å) and 4 Gd at 3.19 Å"}, "shortest_distances_of_other_pairs_Å": {"Si–Si": 3.96}, "lowest_mixture_of_other_formulas": [{"formula": "Gd2Pt4AlSi3", "space_group": "P-4m2", "share_of_atoms": 0.667, "formation_energy_eV_per_atom": -1.184, "structure_is_by_analogy": true}, {"formula": "GdPt2Al2", "space_group": "I4/mmm", "share_of_atoms": 0.333, "formation_energy_eV_per_atom": -1.189, "structure_is_from": "OQMD"}], "energy_above_that_mixture_meV_per_atom": -11}, "structure": {"origin_choice": 2, "cell": {"a": 4.174, "c": 10.25}, "sites": [["Gd", "2c", 0.25, 0.25, 0.2471], ["Pt", "2a", 0.75, 0.25, 0], ["Pt", "2c", 0.25, 0.25, 0.6409], ["Al", "2b", 0.75, 0.25, 0.5], ["Si", "2c", 0.25, 0.25, 0.871]], "relaxed_in": "r²SCAN", "before_relaxation": {"source": "a calculated one from the Open Quantum Materials Database", "space_group": "P4/nmm", "origin_choice": 2, "cell": {"a": 4.198, "c": 10.279}, "sites": [["Gd", "2c", 0.25, 0.25, 0.2468], ["Pt", "2a", 0.75, 0.25, 0], ["Pt", "2c", 0.25, 0.25, 0.6402], ["Al", "2b", 0.75, 0.25, 0.5], ["Si", "2c", 0.25, 0.25, 0.8703]]}}, "notes_on_the_results": {"notes": ["The formation energy is relative to ferromagnetic hcp Gd, fcc Pt, fcc Al and diamond Si.", "The relaxed crystal is itself among the listed phases, one from OQMD.", "In its magnetic order, a distortion strains the crystal by up to 0.2%, which is averaged out in the structure that is given."]}, "run_times": {"relaxation_and_ground_state": ["The learned potential PET-OMat, first guess at the structure, which DFT may not use (10 atoms): 11 s on 4 vCPUs (AMD EPYC).", "r²SCAN single point, 5 runs (10 atoms, spin-polarised): from 8 s (196 k-points, light settings) to 57 s (486 k-points) on 4 vCPUs, summing to 2.0 min.", "r²SCAN single point, 7 runs (spin-polarised): from 12 s (10 atoms, 576 k-points) to 44 s (20 atoms, 288 k-points) on 16 vCPUs (Intel Xeon), summing to 2.6 min.", "r²SCAN relaxation, 2 runs (spin-polarised): 19 s (10 atoms, 256 k-points, 5 steps) and 29 s (20 atoms, 288 k-points, 4 steps) on 16 vCPUs.", "r²SCAN single point with band energies (20 atoms, 288 k-points, bands at 150 k-points, spin-polarised): 89 s on 16 vCPUs (Intel Xeon).", "r²SCAN single point with density of states (20 atoms, 75 k-points, 600-point k-mesh for the density of states, spin-polarised): 49 s on 16 vCPUs (Intel Xeon).", "r²SCAN+SOC single point with density of states (20 atoms, 75 k-points, 600-point k-mesh for the density of states): 2.7 min on 16 vCPUs (Intel Xeon).", "Together these used 2.4 vCPU-hours."]}}